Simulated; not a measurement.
{"formula": "Sr2AlNbO6", "space_group": "Fm-3m", "property": "relaxed structure and ground state", "method": {"name": "PBE0", "program": "dft", "in_general": "The crystal is relaxed with density functional theory in a plane-wave PAW code, using PBE0, a hybrid functional with a quarter of exact exchange, with spin. DFT starts from a learned potential's guess (PET-MAD or PET-OMat) where that lies near the starting structure, and from the starting structure too where the guess goes far. A few collinear magnetic orders are tried wherever a moment survives, and the relaxation keeps the starting symmetry unless such an order lowers it. All this is at 0 K, for perfectly ordered crystals, without zero-point energy, spin–orbit coupling, a Hubbard U or long-range dispersion forces. Here r²SCAN relaxes each crystal first and searches its magnetic orders. PBE0 then relaxes it again on a coarser k-mesh, and its energy is corrected to the usual mesh by the change that r²SCAN shows between the two. In HSE06, where we tested it, that leaves an error of about 2 meV per atom in an insulator, and up to 20 in a metal. Where both functionals give a crystal no moments and a gap of over 0.15 eV, and r²SCAN shows that the coarser mesh displaces its structure, that is corrected in the same way."}, "values": {"volume_Å3_per_atom": 11.73, "density_g_per_cm3": 5.54, "formation_energy_eV_per_atom": -3.128, "band_gap_eV": 5.37, "least_direct_gap_eV": 5.37, "magnetic_order": "none"}, "structure": {"cell": {"a": 7.77}, "sites": [["Sr", "8c", 0.25, 0.25, 0.25], ["Al", "4a", 0, 0, 0], ["Nb", "4b", 0.5, 0.5, 0.5], ["O", "24e", 0.2463, 0, 0]], "relaxed_in": "PBE0", "starting_structure": "a calculated one from the Materials Cloud three-dimensional crystals database, as copied in the data set Massive Atomic Diversity", "before_relaxation": {"space_group": "Fm-3m", "cell": {"a": 7.768}, "sites": [["Sr", "8c", 0.25, 0.25, 0.25], ["Al", "4a", 0, 0, 0], ["Nb", "4b", 0.5, 0.5, 0.5], ["O", "24e", 0.2455, 0, 0]]}}, "notes_on_the_results": {"notes": ["Relaxed Sr₂AlNbO₆: space group Fm-3m, 10 atoms in the primitive cell, 11.73 Å³ per atom, 5.54 g/cm³", "Neighbours: Sr has 12 O at 2.75 Å [SrO₁₂ cuboctahedron]. Al has 6 O at 1.91 Å [AlO₆ octahedron]. Nb has 6 O at 1.97 Å [NbO₆ octahedron]. O has 1 Al at 1.91 Å, 1 Nb at 1.97 Å (Al–O–Nb 180°) and 4 Sr at 2.75 Å. The shortest Sr–Al distance is 3.36 Å, Sr–Nb 3.36 Å, Sr–Sr 3.89 Å and Al–Nb 3.89 Å.", "Formation energy: −3.128 eV per atom, from fcc Sr (space group Fm-3m), fcc Al (space group Fm-3m), bcc Nb (space group Im-3m) and O₂ molecules.", "Magnetism: no moments.", "r²SCAN had relaxed the crystal to 11.81 Å³ per atom.", "Band gap (PBE0): 5.37 eV, direct, at Γ. On this structure r²SCAN's gap is 3.59 eV, and direct."]}, "run_times": {"this_calculation": ["r²SCAN single point, 4 runs (10 atoms): from 2 s (3×3×3 k-mesh) to 5 s (7×7×7 k-mesh) on 4 vCPUs, summing to 15 s.", "r²SCAN relaxation (10 atoms, 4×4×4 k-mesh, 4 steps): 4 s on 4 vCPUs (Intel Xeon 6975P-C).", "PBE0 relaxation (10 atoms, 3×3×3 k-mesh, 5 steps): 37 s on 16 vCPUs (AMD EPYC).", "r²SCAN single point with band energies, 2 runs (10 atoms, 5×5×5 k-mesh): 3 s (bands at 2 k-points) and 4 s (bands at 32 k-points) on 4 vCPUs (AMD EPYC).", "PBE0 single point (10 atoms, 4×4×4 k-mesh): 7 s on 16 vCPUs (AMD EPYC).", "Together these used 13 vCPU-minutes."]}}